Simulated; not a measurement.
{"fragment": "CH3N(CH2)NH2", "formula": "C2H7N2", "face": "Cu(111)", "about": "Part of a network of reactions for the thermal atomic layer deposition of Cu on itself. The slab was cut from the crystal at rev-vdW-DF2's lattice (a = 3.608 Å), and is 6.2 Å thick, with its lowest 50% of atoms held. In rev-vdW-DF2's tests of this slab with Cl, CO and an adatom, a finer k-mesh than the energies' moved an energy of adsorption by up to 0.02 eV (1.4%), a wider cell (where the site was the same) by 0.03 eV (2.2%), and more held layers by 0.04 eV (3.0%), where the percentages are of those energies' mean size.", "method": "Plane-wave PAW DFT. rev-vdW-DF2 made the structures and vibrations, from starts that learned potentials proposed, and r²SCAN+rVV10, optB88-vdW and RPBE are single points on those structures. optB88-vdW is close kin to rev-vdW-DF2, so their agreement shows little, and RPBE has no dispersion, so it binds large fragments too weakly. A star marks what is adsorbed. Each fragment is alone in its cell on a clean face, where a film that grows is crowded and rough. Energies are electronic, with no zero-point energy unless they say so. The slab is Cu64, with its lowest 32 atoms held, in a cell of 0.90 nm² by 22.5 Å, with a dipole correction. Its k-mesh is 2×2 shifted for structures and 4×4 shifted for energies, which are extrapolated from a Gaussian smearing of 0.2 eV. Each energy had a search for lower electronic states. rev-vdW-DF2's also tested for a magnet, and the other methods have spin only where it found one. Free molecules and solids were relaxed in rev-vdW-DF2 too, in cells and meshes of their own, and each method has one cutoff for them and the slab. Atoms count as bonded within 1.22 times the sum of their covalent radii plus 0.1 Å, and hollows of different stacking aren't told apart. Wavenumbers are with the slab held still, so by the reduced mass the stretch of a bond to one of its atoms is too low, by up to about half where that atom is much the lighter.", "search": "The learned potential PET-MAD relaxed 112 starts, which were made by docking it at random sites. It then tried 64 changes to the lowest. Another learned potential relaxed 144 more starts. DFT relaxed 4 of the proposed structures.", "known_errors": ["Against 9 binding energies of H, O and small molecules on Ru, Rh and Ir, derived from measurements, the mean absolute error was 0.33 eV (29% of the mean size) in rev-vdW-DF2, 0.49 (43%) in r²SCAN+rVV10, 0.33 (29%) in optB88-vdW and 0.29 (25%) in RPBE. In rev-vdW-DF2, all of them were too strong. RPBE's error is mostly that of NH₃ and two alkanes, which it binds too weakly or not at all. In rev-vdW-DF2, 7 differences between them of over 0.2 eV (0.61 on average) were 25% off, and 100% had the right sign. So rev-vdW-DF2 missed our pass mark (0.2 eV and 25%, with differences under 50% off and 85% right in sign). Trends between faces are barely tested. No measured case had a halogen, a precursor or a large ligand, or was on Mo or a compound.", "A random 75 early fragments were searched again, about three times as hard and from another seed. In rev-vdW-DF2 that found a state over 0.1 eV lower (3% of a mean formation energy) in 6 of them, by at most 0.8 eV. The larger ones among them had had about 50 to 65 starts on PET-MAD, where later ones have 112."], "formation_energy_eV": {"reaction": "2 CH4(g) + 2 NH3(g) → CH3N(CH2)NH2* + 3.5 H2(g)", "rev-vdW-DF2": 3.27, "r²SCAN+rVV10": 3.34, "optB88-vdW": 3.23, "RPBE": 4.97, "range": "1.74 eV, 47% of their mean size (0.11 eV without RPBE)", "signs": "agree"}, "in_rev-vdW-DF2": {"bonded": "C to 1 Cu; N to 1 Cu (×2)", "bonds_to_the_slab_Å": {"C1–Cu(s)": [2.01], "N4–Cu(s)": [2.14], "N9–Cu(s)": [2.1]}, "own_bonds_Å": {"C1–N4": 1.48, "N4–C5": 1.47, "N4–N9": 1.45}, "bader_charge_e": -0.2, "bader_charges_e": {"C1": 0.07, "N4": -0.66, "C5": 0.3, "N9": -0.68}, "work_function_eV": {"clean": 5.02, "with_it": 3.63}, "d_band_centre_of_the_bonded_atoms_when_clean_eV": -2.44, "largest_move_of_a_slab_atom_Å": 0.12, "wavenumbers_cm-1": "94 108 113 171 243 275 325 430 471 519 547 623 779 934 1022 1045 1062 1122 1146 1211 1290 1385 1406 1427 1436 1563 2856 2889 2980 2989 3031 3199 3341", "poses_and_their_eV_above_it_on_the_structures_mesh": [["C to 1 Cu; N to 1 Cu (×2)", 0.0], ["C to 1 Cu; N to 1 Cu", 0.02], ["C to 1 Cu; N to 1 Cu", 0.32]], "structure_Å": "C1 0.00 0.00 1.98; H2 -0.05 0.86 2.68; H3 0.84 -0.64 2.29; N4 -1.23 -0.82 2.08; C5 -1.26 -1.70 3.26; H6 -2.19 -2.29 3.25; H7 -0.41 -2.40 3.19; H8 -1.19 -1.11 4.19; N9 -2.35 0.09 2.07; H10 -2.23 0.80 2.81; H11 -3.20 -0.45 2.27; Cu(s) 0.14 0.68 0.09; Cu(s) -1.24 -1.61 0.08; Cu(s) -2.54 0.71 0.07"}, "run_times": ["a search for a fragment's poses with the learned potential PET-MAD (75 atoms): 584 s on 16 vCPUs (Intel Xeon).", "relaxations with a learned potential, and not DFT (75 atoms): 18 s on one shared H100.", "rev-vdW-DF2 relaxation of a slab, 5 runs (64 to 75 atoms): 33 to 308 s each on 16 vCPUs (AMD EPYC, Intel Xeon).", "rev-vdW-DF2 single point on a slab, with a search for lower electronic states, 4 runs (64 to 75 atoms): 61 to 909 s each on 16 vCPUs (AMD EPYC, Intel Xeon).", "r²SCAN+rVV10 single point on a slab, with a search for lower electronic states, 2 runs (64 to 75 atoms): 156 to 483 s each on 16 vCPUs (AMD EPYC, Intel Xeon).", "optB88-vdW single point on a slab, with a search for lower electronic states, 2 runs (64 to 75 atoms): 51 to 173 s each on 16 vCPUs (AMD EPYC, Intel Xeon).", "RPBE single point on a slab, with a search for lower electronic states, 2 runs (64 to 75 atoms): 42 to 71 s each on 16 vCPUs (AMD EPYC).", "rev-vdW-DF2 force constants of an adsorbate by finite differences in the DFT code, 2 runs (75 atoms): 826 to 928 s each on 16 vCPUs (Intel Xeon)."]}